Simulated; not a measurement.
{"formula": "PbCu2O2", "space_group": "C2/c", "property": "the gap's shift by zero-point motion and by warming, and its slope", "method": {"name": "the gap with temperature, starting from the crystal as relaxed in r²SCAN", "program": "VASP 6.6.1; our DFT code; the learned potential PET-OMAD", "settings": {"functional": "r2SCAN"}, "run_in": "r²SCAN", "in_general": "Second-order perturbation theory (Allen, Heine and Cardona, non-adiabatic) shifts the ground state's band edges by PBEsol's or r²SCAN's harmonic phonons, corrected for long polar waves. Thermal expansion comes from a learned potential, which relaxes the crystal itself, and its effect from the ground state's method. Anharmonicity, spin–orbit coupling and excitons are omitted. PBE's zero-point shifts mostly lie within 25% of measured ones (Miglio and others, 2020), and slopes are usually too gentle. A run that names no functional takes r²SCAN where the tool allows that for the crystal, and otherwise PBEsol. In our tests on 15 crystals, r²SCAN's zero-point shifts were 40% over measured ones at the median. PBEsol's shifts are ABINIT's or Quantum ESPRESSO 7.5's, with our own pseudopotentials. r²SCAN's are VASP's, from displaced supercells. Our scripts join the sums and work out α, the expansion, supercells' force constants and, outside ABINIT, the longest waves."}, "values": {"zero-point_shift_of_the_gap_with_r²SCAN's_phonons_in_meV": null, "shift_of_the_gap_at_300_K_from_the_static_crystal's_with_r²SCAN's_phonons_in_meV": null, "change_of_the_gap_with_temperature_near_300_K_with_r²SCAN's_phonons_in_meV/K": null, "change_of_the_gap_with_temperature_near_300_K_at_a_fixed_lattice_with_r²SCAN's_phonons_in_meV/K": -0.212, "zero-point_shift_of_the_gap_at_a_fixed_lattice_with_r²SCAN's_phonons_in_meV": -89, "shift_of_the_gap_at_300_K_at_a_fixed_lattice_with_r²SCAN's_phonons_in_meV": -132, "band_gap_at_300_K_with_r²SCAN's_phonons_in_eV": null, "Fröhlich_coupling_α_of_the_more_strongly_coupled_carrier_with_r²SCAN's_phonons": 2.6}, "structure": {"cell": {"a": 8.125, "b": 8.349, "c": 6.013, "beta": 132.51}, "sites": [["Pb", "4e", 0, 0.3769, 0.25], ["Cu", "4a", 0, 0, 0], ["Cu", "4c", 0.25, 0.25, 0], ["O", "8f", 0.1709, 0.1803, 0.2074]], "relaxed_in": "r²SCAN", "starting_structure": "a measured one from the Crystallography Open Database"}, "notes_on_the_results": {"notes": ["The gap with temperature, by the non-adiabatic theory of Allen, Heine and Cardona in VASP, with r²SCAN's electrons and harmonic phonons in the ground state's own cell. Between the ground state's band edges this calculation has a gap of 0.85 eV.", "At a fixed lattice, zero-point motion moves the valence edge (at the zone-boundary point k = (0.5, 0.5, −0.5)) by +63 meV and the conduction edge (at the zone-boundary point k = (0, 1, 0)) by −27, and so the gap by −89. At 300 K these are +108, −23 and −132 meV.", "For comparison, the long-range field of polar phonons alone would bind a hole by 66 meV (α = 2.6, with ⟨√m⟩² = 2.8 electron masses), and an electron by 26 meV (α = 1, with ⟨√m⟩² = 0.42 electron masses). That is Fröhlich's αħω, with ε∞ = 8.0, ε₀ = 16.1 and a mean polar phonon of 26 meV. The Born charges and ε∞ are by perturbation theory in our DFT code, with r²SCAN.", "The phonons' mean energy is 31 meV. The atoms' root mean square displacements along one axis at 0 and 300 K are, in pm: O 5.9 and 11.8; Cu 5.2 and 13.2; Pb 3.7 and 11.5.", "The thermal expansion is left out, since in the learned potential PET-OMAD, which relaxes the structure in place of DFT, some modes change so steeply with strain that the approximation fails by 300 K, as it does near a soft mode or in a very anharmonic crystal. Taken at face value it gives a mean linear coefficient of −2.5 × 10⁻⁶/K.", "Without the expansion there are no totals. At a fixed lattice, the gap changes by −0.212 meV/K near 300 K.", "The phonons were calculated in one supercell, of 80 atoms and with one wave vector for its electrons, and interpolated to a mesh of 16×16×12, with a correction for longer polar waves. Halving that mesh moves the shifts at 0 and 300 K by 13 and 2 meV, and the slope by 0.05 meV/K. Another valley lies close to the valence edge, and may shift differently. The sum's broadening, of 20 meV, makes the polar phonons' part of the slope a tenth or two too steep. Spin–orbit coupling is left out, which with Pb can change an edge and its shift."]}, "run_times": {"this_calculation": ["Our DFT code, r²SCAN single point (10 atoms, 144 k-points): 9 s on 4 vCPUs (Intel Xeon).", "Our DFT code, r²SCAN DFPT permittivity and Born charges with their ground state (10 atoms, 144 k-points, further k-points of its own for the field's response): 32 s on 16 vCPUs (AMD EPYC).", "The learned potential PET-OMAD, relaxation, and quasi-harmonic phonons in supercells (10-atom unit cell): 86 s on 4 vCPUs (Intel Xeon).", "Our DFT code, r²SCAN single point with band energies, 3 runs (10 atoms, 144 k-points): from 12 s (bands at 32 k-points) to 14 s (bands at 6 k-points) on 4 vCPUs (Intel Xeon), summing to 38 s."]}}